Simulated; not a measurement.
{"formula": "NiAl2S4", "space_group": "P4_122", "property": "altermagnetism and spin splitting", "method": {"name": "r²SCAN", "program": "dft", "known_error": "Its classing of a given order agreed with a second analysis for all 137 antiferromagnets in our tests, so it is as sure as the calculated order and structure."}, "notes": ["The remaining notes are on the crystal's structure and ground state.", "r²SCAN can choose the wrong magnetic order, or give one to a crystal that really has none."], "caution": "The crystal's structure or ground state is in some doubt; see the notes after the results.", "structure": {"cell": {"a": 7.008, "c": 9.946}, "sites": [["Ni", "4a", 0, 0.2463, 0], ["Al", "4b", 0.5, 0.2421, 0], ["Al", "4c", 0.2505, 0.2505, 0.375], ["S", "8d", 0.0134, 0.2495, 0.7574], ["S", "8d", 0.2509, 0.4825, 0.9919]], "relaxed_in": "r²SCAN", "starting_structure": "a calculated one from the Open Quantum Materials Database"}, "values": {"is_altermagnet": false, "largest_spin_moment_within_a_sphere_μB": 1.41, "best_other_order_less_best_altermagnet_meV_per_magnetic_atom": -28}, "ground_state": {"method": "r²SCAN", "program": "dft", "energy_above_hull_meV_per_atom": 0, "magnetic_order": "antiferromagnetic"}, "notes_on_the_results": {"notes": ["In the calculated order, spins are parallel out to 6.05 Å, and opposed in all of the Ni–Ni pairs at 6.09 Å and in all at 6.11 Å. The real crystal's pattern can be another.", "It isn't an altermagnet, since a translation takes one spin's atoms to the other's, which makes the two spins' bands the same at every k-point. Of the orders that were searched, the best altermagnet lies 28 meV per Ni higher. That compares the best order of each sort on the structure and k-points of the search's rougher runs, and so leaves out what each gains by relaxing.", "The remaining notes are on the crystal's structure and ground state.", "Without a U, the gap in r²SCAN of a compound with moments on an open d shell can be several times too narrow."]}}